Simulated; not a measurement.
{"formula": "Ca3Ag9Ga2", "space_group": "Immm", "property": "optical response and colour of a metal", "method": {"name": "r²SCAN", "program": "dft", "known_error": "In our tests on 21 metals, its reflectance near 633 nm missed the measured one by 4 percentage points in the median, but by 19 to 28 in copper, TiN and AuAl₂, and in an earlier test by 38 in VN."}, "notes": ["The spectrum is that of independent particles, without local fields or spin–orbit coupling. The free electrons' damping isn't calculated, but taken as 0.1 eV. The transitions between bands are smeared by 0.1 eV, and their lifetimes, which would smooth peaks and dips, are left out.", "A reflectance is a flat surface's at normal incidence, and the colour is that of its mirror reflection in daylight. They and ε are means over polarisations. The film is free-standing and has that mean ε, and the sunlight is AM1.5G. The sphere is far smaller than the wavelength, and a value for a range is a mean over photon energy.", "r²SCAN puts the filled d bands of Ag too high, so any transitions from them begin too low, in a true metal by some tenths of an eV.", "The lowest plasmon is taken as the first energy at which ε₁ rises through zero with an ε₂ under 2, or under 5 if that zero is sharp. The strongest peak of energy loss can lie far higher. Over 8 eV ε₁ often grazes zero, so the plasmon can be many eV wide, and another zero could have counted. Its energy hasn't been tested against measurement."], "values": {"unscreened_plasma_energy_of_free_electrons_eV": 4.6, "least_unscreened_plasma_energy_over_polarisations_eV": 3.81, "polarisation_of_plasmon_and_onset": "along a", "lowest_plasmon_eV": 8.62, "interband_onset_eV": null, "reflectance_percent": {"450 nm": 74, "550 nm": 77, "633 nm": 78, "650 nm": 78}, "permittivity_at_633_nm": {"ε1": -17, "ε2": 11}, "interband_ε2": {"0.5 eV": 102, "0.75 eV": 79, "1 eV": 48, "1.25 eV": 28, "1.5 eV": 19, "2 eV": 11, "3 eV": 3.4, "5 eV": 4.4}, "plasmonic_quality_−ε1/ε2_at_633_nm": 1.4, "colour_CIELAB": {"L*": 90, "a*": 0, "b*": 2, "C*": 2}, "sunlight_absorbed_by_an_opaque_piece_percent": 22, "daylight_through_a_10_nm_film_percent": 35, "width_of_hyperbolic_range_eV": 0.0, "absorption_of_a_small_sphere_in_water_um2_per_um3": {"400 to 700 nm": 25, "700 to 1350 nm": 3.1}, "mean_interband_ε2_from_800_to_2500_nm": 52}, "structure": {"cell": {"a": 4.527, "b": 10.046, "c": 12.936}, "sites": [["Ca", "2a", 0, 0, 0], ["Ca", "4i", 0, 0, 0.3096], ["Ag", "2d", 0.5, 0, 0.5], ["Ag", "8l", 0, 0.2778, 0.1209], ["Ag", "8l", 0, 0.3634, 0.3282], ["Ga", "4h", 0, 0.2132, 0.5]], "relaxed_in": "r²SCAN", "starting_structure": "a calculated one from the Alexandria database"}, "ground_state": {"method": "r²SCAN", "program": "dft", "energy_above_hull_meV_per_atom": 70, "magnetic_order": "none"}, "notes_on_the_results": {"notes": ["The free electrons' plasma energy is 4.60 eV (5.7 along a, 3.8 along b and 4.0 along c). The plasmon is given for light polarised along a, where the crystal conducts best. That polarisation's ε₁ first rises through zero at 4.21 eV, but with an ε₂ of 2.9 that is too damped to count as a plasmon. With such a loss a zero counts only if its width is under a fifth of its energy, and this one's width is 3.22 eV. The lowest zero that is sharp, or has little loss, is the plasmon at 8.62 eV.", "Up to 8 eV, the mean ε₂ of the transitions between bands has a local peak of 4.5 at 5.2 eV. For light polarised along a, the ε₂ of the transitions between bands is already over 1 at 0.3 eV, the lowest energy that is looked at, so no onset is given. A clear window, in which it stays under 1 just above the plasmon, is looked for only where the plasmon lies under 5 eV.", "At 633 nm, by axis, ε is −17 + 11i along a, −14 + 15i along b and −18 + 8.8i along c. Depending on the polarisation, it reflects 79% along a, 71% along b and 83% along c, a contrast of 11 points by the unrounded values.", "Between 0.5 and 5 eV, a small sphere of it in water absorbs with its most prominent peak at 3.44 eV, where its cross-section for each volume is 161 μm² per μm³ and ε is −3.5 + 2.0i for the polarisation that absorbs most. The sphere's plasmon needs ε₁ near −3.5 and a small ε₂.", "From 4.98 eV to 5.41 eV, ε₁ is negative for one polarisation and positive for another, and that is the widest of several such stretches. But to count as hyperbolic it has to be larger in size than ε₂ in both, and no such range is 0.05 eV wide. Within that stretch it comes nearest at 5.09 eV, where ε is 0.35 + 4.0i along a, 0.37 + 4.5i along b and −0.50 + 5.2i along c."]}, "run_times": {"this_property": ["r²SCAN single point with independent-particle optics (14 atoms, 288 k-points, 144-point k-mesh for the optics, 215 bands, k·p interpolation between the k-points): 83 s on 16 vCPUs (Intel Xeon)."]}}